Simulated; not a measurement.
{"material": "P6₃/mcm Hf₅Si₃(10-10) on I4₁/amd YSi₂(001)", "family": "joints between two conductors", "design": {"substrate": "YSi2", "film": "Hf5Si3", "fit": 1}, "method": "One abrupt interface between two stoichiometric slabs in vacuum, at 0 K, with the film strained to the substrate. Indices are on the axes of each space group's standard setting. Each crystal was relaxed beforehand in r²SCAN+rVV10 in VASP. The learned potential PET-MAD ranked its faces and endings, and with D3 chose the arrangement, and but for magnetic metals and some other magnets set the film's thinning and inner displacements and each slab's far face, which DFT holds as they are. r²SCAN+rVV10 in our DFT code (PAW, 480 eV, dipole correction) relaxed up to 6 Å on each side of the interface, and the same atoms of each slab alone, for up to three pairs of endings. The values are those of the pair with the highest work of separation less the cost of its two cuts, which is the potential's less what the bare slabs gain in DFT.", "check_against_measurements": {"summary": "The works were compared with published values for 30 pairs. The 6 pairs of solid elements, whose values rest on estimated surface energies, were 0.27 J/m² off (root mean square), but the 24 of a metal on a carbide, nitride or boride, mostly measured as liquid drops and then raised by 28% (the median by which the solid metals' calculated surface energies exceed their liquids' measured surface tensions), were 1.3 J/m² too high on average, and their differences hardly beat predicting none (1.15 against 1.26 J/m²). The work functions of 41 faces, nearly all of elements, were 0.31 eV off, and 0.11 eV too low on average. Works between other compounds, and the distance, are unchecked. About a fifth of the library was added after this comparison: most of its magnets, ordered alloys and semimetals, every crystal of over 24 atoms, and those with Pr, Nd or a noble gas.", "properties": {"work of separation": {"bar": "missed, with an error in a change of 1.18 J/m², against a bar of 0.45 and 1.44 for predicting no change", "least_change_taken_as_resolved": "1.45 J/m²"}, "contact potential": {"bar": "missed, with an error in a change of 0.41 eV, against a bar of 0.30 and 0.82 for predicting no change", "least_change_taken_as_resolved": "0.45 eV"}}}, "warnings": ["Nothing tests how far the two crystals would react in time, or whether this interface could be grown. Other faces, endings or oxygen contents can give very different values."], "caution": "Some of these results are doubtful; see the notes after them.", "substrate": {"formula": "YSi2", "space_group": "I4_1/amd", "lattice_lengths_A": [3.953, 3.953, 14.593], "face": "(001)", "cells_in_the_ending": 1, "outer_planes_before_relaxing": "Si, Y at 1.2 Å, Si at 2.4 Å", "on_the_relaxed_bare_face": "each element's outermost atom lies at a depth of 0.0 Å for Si and 1.1 Å for Y", "bare_work_function_eV": 4.52}, "film": {"formula": "Hf5Si3", "space_group": "P6_3/mcm", "lattice_lengths_A": [7.846, 7.846, 5.456], "face": "(10-10)", "cells_in_the_ending": 1, "outer_planes_before_relaxing": "Hf₂, Hf₂ at 0.5 Å, Si₂ at 0.9 Å, Si₂ at 2.4 Å", "on_the_relaxed_bare_face": "each element's outermost atom lies at a depth of 0.0 Å for Hf and 0.7 Å for Si", "note": "The lattice lengths are the unstrained crystal's, and the bare levels the strained film's.", "bare_work_function_eV": 3.95}, "fit": "3 cells of Hf₅Si₃(10-10) on 8 of YSi₂(001), with [1-210] along [010], in 125.0 Å² and 192 atoms; the film is strained by +0.8% and −3.4% in the plane and +0.5% along its normal", "values": {"work_of_separation_J_per_m2": 3.56, "shortest_distance_across_A": 2.28, "contact_potential_eV": -0.56}, "standard_errors": {}, "definitions": {"work_of_separation_J_per_m2": "The energy to part the interface into two relaxed slabs, with the film still strained.", "shortest_distance_across_A": "The shortest distance between an atom of the substrate and one of the film.", "contact_potential_eV": "The film's work function less the substrate's, on the bare faces that join."}, "search": ["the learned potential PET-MAD, with D3's dispersion, relaxed 30 placings of 3 pairs of endings, and has a work of separation of 3.63 J/m² for this one", "YSi₂ ends, before relaxing and in one cell of its face, in Si, Y at 1.2 Å, Si at 2.4 Å", "Hf₅Si₃ ends, before relaxing and in one cell of its face, in Hf₂, Hf₂ at 0.5 Å, Si₂ at 0.9 Å, Si₂ at 2.4 Å"], "other_endings": ["in the same DFT with Hf₅Si₃ ending in Si₂, Hf₂ at 0.4 Å, Hf₂ at 0.9 Å, Hf₂Si₂ at 2.7 Å, which ranks 0.83 J/m² behind: contact potential −0.02 eV and work of separation 2.60 J/m², with a bare work function of 4.50 eV for Hf₅Si₃ and Si–Si nearest across (its joined cell's furthest atom, of Si, moved 0.88 Å)", "in the same DFT with Hf₅Si₃ ending in Hf₂Si₂, Hf₂ at 1.7 Å, Hf₂ at 2.3 Å, Si₂ at 2.7 Å, which ranks 0.93 J/m² behind: contact potential −0.75 eV and work of separation 2.63 J/m², with a bare work function of 3.77 eV for Hf₅Si₃ and Si–Si nearest across (its joined cell's furthest atom, of Si, moved 1.12 Å)"], "bonding": "shortest distance across 2.28 Å (Si–Si, the film's atom first); contacts within 1.17 times their covalent radii and 0.7 Å of both atoms' shortest: Si–Si 4.8 per nm² at 2.28–2.43 Å, Hf–Si 22.4 per nm² at 2.56–3.08 Å, Hf–Y 3.2 per nm² at 3.43–3.56 Å", "structure": {"cell_A": [[7.905, 0.0, 0.0], [0.0, 15.811, 0.0], [0.0, 0.0, 40.32]], "symbols": "Si Y Si Si Y Si Si Y Si Si Y Si Si Y Si Si Y Si Si Y Si Si Y Si Si Y Si Si Y Si Si Y Si Si Y Si Si Y Si Si Y Si Si Y Si Si Y Si Si Y Si Si Y Si Si Y Si Si Y Si Si Y Si Si Y Si Si Y Si Si Y Si Si Y Si Si Y Si Si Y Si Si Y Si Si Y Si Si Y Si Si Y Si Si Y Si Hf Hf Si Si Hf Hf Hf Hf Si Si Si Si Hf Hf Hf Hf Hf Hf Si Si Hf Hf Hf Hf Si Si Si Si Hf Hf Hf Hf Hf Hf Si Si Hf Hf Hf Hf Si Si Si Si Hf Hf Hf Hf Hf Hf Si Si Hf Hf Hf Hf Si Si Si Si Hf Hf Hf Hf Hf Hf Si Si Hf Hf Hf Hf Si Si Si Si Hf Hf Hf Hf Hf Hf Si Si Hf Hf Hf Hf Si Si Si Si Hf Hf Hf Hf", "substrate_atoms": 96, "positions_from_the_learned_potential_A": [[1.98, 15.8, 6.85], [0.0, 1.97, 7.95], [1.98, 15.81, 9.14], [1.98, 1.97, 10.39], [7.91, 15.81, 11.58], [1.98, 1.98, 12.7], [0.0, 1.98, 13.95], [1.96, 0.0, 15.04], [7.88, 2.02, 16.26], [7.9, 0.02, 17.53], [1.94, 2.03, 18.41], [4.11, 3.32, 20.3], [1.98, 3.95, 6.85], [0.0, 5.93, 7.95], [1.98, 3.95, 9.14], [1.98, 5.93, 10.39], [7.91, 3.95, 11.58], [1.98, 5.93, 12.7], [0.0, 5.93, 13.95], [2.0, 3.95, 15.01], [0.05, 4.27, 17.13], [0.12, 3.85, 19.43], [2.12, 5.89, 18.6], [4.16, 8.08, 20.32], [1.98, 7.9, 6.85], [0.0, 9.88, 7.95], [1.98, 7.9, 9.14], [1.98, 9.88, 10.39], [7.91, 7.9, 11.58], [1.98, 9.88, 12.7], [0.0, 9.88, 13.95], [2.0, 7.91, 15.03], [0.01, 9.87, 16.27], [0.11, 7.69, 17.28], [2.01, 9.93, 18.4], [4.12, 13.76, 20.54], [1.98, 11.85, 6.85], [0.0, 13.83, 7.95], [1.98, 11.85, 9.14], [1.98, 13.83, 10.39], [7.91, 11.86, 11.58], [1.98, 13.83, 12.7], [0.0, 13.83, 13.95], [1.95, 11.86, 15.02], [0.0, 13.82, 16.26], [7.85, 11.83, 17.61], [1.84, 13.8, 18.6], [3.55, 0.12, 19.67], [5.93, 15.8, 6.85], [3.96, 1.97, 7.95], [5.93, 15.81, 9.14], [5.93, 1.97, 10.39], [3.95, 15.81, 11.58], [5.93, 1.98, 12.7], [3.95, 1.98, 13.95], [5.92, 0.0, 15.07], [3.93, 1.97, 16.27], [3.85, 15.62, 17.31], [5.9, 1.89, 18.46], [7.75, 5.85, 20.54], [5.93, 3.95, 6.85], [3.96, 5.93, 7.95], [5.93, 3.95, 9.14], [5.93, 5.93, 10.39], [3.95, 3.95, 11.58], [5.93, 5.93, 12.7], [3.95, 5.93, 13.95], [5.92, 3.96, 15.04], [3.96, 5.91, 16.26], [4.01, 3.93, 17.62], [5.96, 5.98, 18.41], [0.39, 8.01, 19.64], [5.93, 7.9, 6.85], [3.96, 9.88, 7.95], [5.93, 7.9, 9.14], [5.93, 9.88, 10.39], [3.95, 7.9, 11.58], [5.93, 9.88, 12.7], [3.95, 9.88, 13.95], [5.94, 7.91, 15.06], [3.98, 9.91, 16.26], [3.96, 7.92, 17.53], [5.96, 9.8, 18.47], [7.76, 11.23, 20.29], [5.93, 11.85, 6.85], [3.96, 13.83, 7.95], [5.93, 11.85, 9.14], [5.93, 13.83, 10.39], [3.95, 11.86, 11.58], [5.93, 13.83, 12.7], [3.95, 13.83, 13.95], [5.94, 11.86, 15.04], [3.91, 12.15, 17.14], [3.83, 11.74, 19.45], [5.9, 13.88, 18.4], [7.7, 0.19, 20.33], [0.06, 10.89, 33.38], [3.9, 8.26, 33.37], [2.84, 10.89, 33.47], [1.12, 8.25, 33.47], [4.95, 10.89, 31.81], [6.92, 8.26, 31.81], [1.98, 6.94, 31.19], [1.99, 9.57, 31.2], [4.39, 8.26, 30.79], [7.49, 10.89, 30.8], [3.54, 10.89, 29.33], [0.43, 8.26, 29.33], [5.94, 6.94, 28.93], [5.94, 9.57, 28.93], [2.98, 8.25, 28.37], [0.99, 10.89, 28.37], [3.98, 10.89, 26.66], [7.9, 8.26, 26.66], [6.8, 10.9, 26.66], [5.08, 8.25, 26.66], [1.03, 10.89, 24.96], [2.91, 8.26, 24.99], [5.89, 6.94, 24.44], [5.92, 9.58, 24.42], [0.42, 8.26, 23.96], [3.52, 10.9, 23.93], [7.53, 10.87, 22.66], [4.29, 8.28, 22.7], [1.95, 6.95, 21.98], [1.94, 9.56, 21.92], [6.76, 8.26, 21.66], [5.02, 10.86, 21.58], [0.06, 0.35, 33.38], [3.9, 13.53, 33.37], [2.84, 0.35, 33.47], [1.12, 13.52, 33.47], [4.95, 0.35, 31.81], [6.92, 13.53, 31.81], [1.98, 12.21, 31.19], [1.99, 14.84, 31.2], [4.39, 13.53, 30.79], [7.49, 0.35, 30.8], [3.54, 0.35, 29.33], [0.43, 13.53, 29.33], [5.94, 12.21, 28.93], [5.94, 14.85, 28.93], [2.98, 13.52, 28.37], [0.99, 0.35, 28.37], [3.98, 0.35, 26.66], [7.9, 13.53, 26.66], [6.8, 0.36, 26.66], [5.08, 13.52, 26.66], [1.06, 0.35, 25.0], [2.95, 13.52, 25.0], [5.98, 12.2, 24.43], [5.98, 14.85, 24.44], [0.48, 13.52, 23.95], [3.55, 0.35, 23.96], [7.59, 0.38, 22.71], [4.4, 13.49, 22.77], [2.04, 12.19, 21.83], [2.02, 14.85, 21.99], [6.98, 13.56, 21.62], [5.12, 0.35, 21.66], [0.06, 5.62, 33.38], [3.9, 2.99, 33.37], [2.84, 5.62, 33.47], [1.12, 2.98, 33.47], [4.95, 5.62, 31.81], [6.92, 2.98, 31.81], [1.98, 1.67, 31.19], [1.99, 4.3, 31.2], [4.39, 2.99, 30.79], [7.49, 5.62, 30.8], [3.54, 5.62, 29.33], [0.43, 2.99, 29.33], [5.94, 1.67, 28.93], [5.94, 4.3, 28.93], [2.98, 2.98, 28.37], [0.99, 5.62, 28.37], [3.98, 5.62, 26.66], [7.9, 2.99, 26.66], [6.8, 5.63, 26.66], [5.08, 2.98, 26.66], [1.02, 5.62, 25.0], [2.94, 2.98, 24.96], [5.95, 1.67, 24.42], [5.9, 4.3, 24.43], [0.45, 2.99, 23.92], [3.48, 5.61, 23.95], [7.48, 5.59, 22.78], [4.35, 2.96, 22.66], [2.04, 1.65, 21.92], [1.93, 4.29, 21.84], [6.86, 2.95, 21.58], [4.9, 5.65, 21.62]], "relaxed_positions_A": [[1.98, 15.8, 6.85], [0.0, 1.97, 7.95], [1.98, 15.81, 9.14], [1.98, 1.97, 10.39], [7.91, 15.81, 11.58], [1.98, 1.98, 12.7], [0.0, 1.98, 13.95], [1.94, 0.02, 15.05], [7.89, 2.01, 16.26], [7.89, 0.01, 17.55], [1.95, 2.02, 18.4], [4.11, 3.37, 20.3], [1.98, 3.95, 6.85], [0.0, 5.93, 7.95], [1.98, 3.95, 9.14], [1.98, 5.93, 10.39], [7.91, 3.95, 11.58], [1.98, 5.93, 12.7], [0.0, 5.93, 13.95], [2.02, 3.93, 15.05], [0.05, 4.22, 17.17], [0.18, 3.84, 19.51], [2.13, 5.9, 18.6], [4.18, 8.08, 20.37], [1.98, 7.9, 6.85], [0.0, 9.88, 7.95], [1.98, 7.9, 9.14], [1.98, 9.88, 10.39], [7.91, 7.9, 11.58], [1.98, 9.88, 12.7], [0.0, 9.88, 13.95], [2.01, 7.92, 15.05], [0.01, 9.85, 16.27], [0.1, 7.72, 17.31], [2.01, 9.93, 18.39], [4.08, 13.78, 20.55], [1.98, 11.85, 6.85], [0.0, 13.83, 7.95], [1.98, 11.85, 9.14], [1.98, 13.83, 10.39], [7.91, 11.86, 11.58], [1.98, 13.83, 12.7], [0.0, 13.83, 13.95], [1.93, 11.84, 15.05], [-0.02, 13.83, 16.27], [7.86, 11.84, 17.59], [1.82, 13.8, 18.61], [3.54, 0.13, 19.71], [5.93, 15.8, 6.85], [3.96, 1.97, 7.95], [5.93, 15.81, 9.14], [5.93, 1.97, 10.39], [3.95, 15.81, 11.58], [5.93, 1.98, 12.7], [3.95, 1.98, 13.95], [5.94, 0.02, 15.07], [3.94, 1.94, 16.27], [3.86, 15.63, 17.31], [5.91, 1.92, 18.46], [7.78, 5.88, 20.55], [5.93, 3.95, 6.85], [3.96, 5.93, 7.95], [5.93, 3.95, 9.14], [5.93, 5.93, 10.39], [3.95, 3.95, 11.58], [5.93, 5.93, 12.7], [3.95, 5.93, 13.95], [5.9, 3.93, 15.05], [3.98, 5.92, 16.27], [4.0, 3.94, 17.59], [5.98, 5.97, 18.43], [0.42, 8.04, 19.7], [5.93, 7.9, 6.85], [3.96, 9.88, 7.95], [5.93, 7.9, 9.14], [5.93, 9.88, 10.39], [3.95, 7.9, 11.58], [5.93, 9.88, 12.7], [3.95, 9.88, 13.95], [5.92, 7.93, 15.07], [3.97, 9.92, 16.26], [3.97, 7.92, 17.55], [5.95, 9.83, 18.46], [7.75, 11.28, 20.3], [5.93, 11.85, 6.85], [3.96, 13.83, 7.95], [5.93, 11.85, 9.14], [5.93, 13.83, 10.39], [3.95, 11.86, 11.58], [5.93, 13.83, 12.7], [3.95, 13.83, 13.95], [5.96, 11.84, 15.05], [3.91, 12.12, 17.17], [3.78, 11.75, 19.51], [5.88, 13.88, 18.43], [7.69, 0.18, 20.37], [0.06, 10.88, 33.43], [3.9, 8.25, 33.43], [2.84, 10.88, 33.52], [1.12, 8.24, 33.52], [4.94, 10.88, 31.86], [6.92, 8.24, 31.86], [1.98, 6.93, 31.24], [1.98, 9.56, 31.25], [4.38, 8.24, 30.85], [7.48, 10.88, 30.85], [3.54, 10.88, 29.38], [0.43, 8.24, 29.38], [5.93, 6.93, 28.98], [5.94, 9.56, 28.98], [2.97, 8.24, 28.42], [0.99, 10.88, 28.42], [3.97, 10.88, 26.71], [7.9, 8.24, 26.71], [6.79, 10.88, 26.71], [5.07, 8.24, 26.71], [1.03, 10.88, 25.03], [2.91, 8.24, 25.06], [5.89, 6.93, 24.46], [5.92, 9.56, 24.46], [0.43, 8.24, 24.01], [3.51, 10.88, 23.97], [7.53, 10.86, 22.68], [4.27, 8.29, 22.75], [1.94, 6.94, 22.02], [1.92, 9.54, 21.93], [6.73, 8.24, 21.7], [5.02, 10.82, 21.62], [0.06, 0.34, 33.43], [3.9, 13.52, 33.43], [2.84, 0.34, 33.52], [1.12, 13.51, 33.52], [4.94, 0.34, 31.86], [6.92, 13.51, 31.86], [1.98, 12.2, 31.24], [1.98, 14.83, 31.25], [4.38, 13.51, 30.85], [7.48, 0.34, 30.85], [3.54, 0.34, 29.38], [0.43, 13.51, 29.38], [5.93, 12.2, 28.98], [5.94, 14.83, 28.98], [2.97, 13.51, 28.42], [0.99, 0.34, 28.42], [3.97, 0.33, 26.71], [7.9, 13.51, 26.71], [6.79, 0.34, 26.71], [5.07, 13.51, 26.71], [1.06, 0.33, 25.06], [2.94, 13.51, 25.06], [5.97, 12.19, 24.45], [5.98, 14.83, 24.46], [0.49, 13.5, 24.0], [3.53, 0.34, 24.01], [7.6, 0.38, 22.75], [4.39, 13.47, 22.79], [2.03, 12.18, 21.86], [2.02, 14.85, 22.02], [6.98, 13.57, 21.67], [5.14, 0.33, 21.7], [0.06, 5.61, 33.43], [3.9, 2.98, 33.43], [2.84, 5.61, 33.52], [1.12, 2.97, 33.52], [4.94, 5.61, 31.86], [6.92, 2.97, 31.86], [1.98, 1.66, 31.24], [1.98, 4.29, 31.25], [4.38, 2.97, 30.85], [7.48, 5.61, 30.85], [3.54, 5.61, 29.38], [0.43, 2.97, 29.38], [5.93, 1.66, 28.98], [5.94, 4.29, 28.98], [2.97, 2.97, 28.42], [0.99, 5.61, 28.42], [3.97, 5.6, 26.71], [7.9, 2.97, 26.71], [6.79, 5.61, 26.71], [5.07, 2.97, 26.71], [1.02, 5.61, 25.06], [2.93, 2.97, 25.03], [5.95, 1.66, 24.45], [5.9, 4.28, 24.46], [0.46, 2.98, 23.97], [3.47, 5.59, 24.0], [7.48, 5.57, 22.79], [4.33, 2.95, 22.68], [2.05, 1.64, 21.93], [1.93, 4.27, 21.86], [6.85, 2.91, 21.62], [4.89, 5.67, 21.67]], "largest_force_eV_per_A": 0.019}, "notes_on_the_results": {"warnings": ["The joined cell has rearranged, moving an atom of Si in YSi₂ by 2.0 Å, and another search could end elsewhere."]}, "run_times": ["structure search with the learned potential PET-MAD and D3 (192 atoms): 427 s on 16 vCPUs (AMD EPYC).", "r²SCAN+rVV10 relaxation of a slab in our DFT code, 7 runs (96 to 192 atoms): 45 to 670 s each on 16 vCPUs (AMD EPYC, Intel Xeon).", "r²SCAN+rVV10 single point of a slab in our DFT code, 7 runs (96 to 192 atoms): 48 to 558 s each on 16 vCPUs (AMD EPYC)."]}